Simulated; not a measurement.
{"formula": "Rb2TcCl4F2", "space_group": "C2/m", "property": "relaxed structure and formation energy", "method": {"name": "r²SCAN+rVV10", "program": "dft"}, "notes": ["The hull is built from a list of measured and predicted phases of these elements, in the same method. Most of those were relaxed by a learned potential and then loosely by DFT, which in a few left the potential's cell as it was.", "In our tests the cohesive energies of 22 transition metals missed by 0.4 eV per atom on average, and a compound carries its elements' errors in proportion.", "The density takes Tc's mass number as 98.", "The formation energy is relative to bcc Rb, hcp Tc, Cl₂ molecules and F₂ molecules.", "Our list of phases has no other structure of this formula, so none was compared.", "Technetium has no stable isotope, so this crystal is radioactive.", "Its gap is called direct or indirect in the zone of the magnetic cell, which is twice as large as the crystal's primitive cell and folds its bands.", "Without a U, the gap in r²SCAN+rVV10 of a compound with moments on an open d shell can be several times too narrow.", "r²SCAN+rVV10 can choose the wrong magnetic order, or give one to a crystal that really has none."], "values": {"formation_energy_eV_per_atom": -2.091, "energy_above_hull_meV_per_atom": 45, "cohesive_energy_eV_per_atom": 3.8, "band_gap_eV": 1.94, "gap_is_direct": true, "least_direct_gap_eV": 1.94, "density_g_per_cm3": 3.53, "volume_Å3_per_atom": 23.42, "magnetic_order": "antiferromagnetic", "kind_of_order_is_decided_in_this_method": true, "net_moment_μB_per_formula_unit": 0.0, "dimensions_of_bonding": 3, "is_polar": false, "nearest_neighbours_Å": {"Tc–F": 1.94, "Tc–Cl": 2.36, "Rb–F": 2.8}, "neighbours": {"Rb": "3 F (1 at 2.80 and 2 at 3.46 Å) and 8 Cl at 3.33 to 3.45 Å", "Tc": "2 F at 1.94 Å (180° apart) and 4 Cl at 2.36 Å [TcF₂Cl₄ octahedron]", "Cl": "1 Tc at 2.36 Å and 4 Rb at 3.33 to 3.45 Å", "F": "1 Tc at 1.94 Å and 3 Rb (1 at 2.80 and 2 at 3.46 Å)"}, "lowest_mixture_of_other_formulas": [{"formula": "Rb2TcCl6", "space_group": "Fm-3m", "share_of_atoms": 0.667, "formation_energy_eV_per_atom": -1.752, "structure_is_from": "the Materials Project"}, {"formula": "Rb2TcF6", "space_group": "P-3m1", "share_of_atoms": 0.333, "formation_energy_eV_per_atom": -2.906}], "energy_above_that_mixture_meV_per_atom": 45}, "structure": {"cell": {"a": 11.186, "b": 6.862, "c": 5.602, "beta": 101.32}, "sites": [["Rb", "4i", 0.3306, 0, 0.6742], ["Tc", "2a", 0, 0, 0], ["Cl", "8j", 0.0947, 0.2448, 0.8056], ["F", "4i", 0.1399, 0, 0.2668]], "relaxed_in": "r²SCAN+rVV10", "before_relaxation": {"source": "a calculated one from the Alexandria database", "space_group": "C2/m", "cell": {"a": 11.541, "b": 7.123, "c": 5.935, "beta": 103.98}, "sites": [["Rb", "4i", 0.3236, 0, 0.6886], ["Tc", "2a", 0, 0, 0], ["Cl", "8j", 0.0874, 0.2381, 0.8131], ["F", "4i", 0.1436, 0, 0.2605]]}}, "notes_on_the_results": {"notes": ["DFT reaches this structure both by itself and after a learned potential has taken the relaxation's first steps. No distortion of lower symmetry was looked for, except any that an order of spins or orbitals brings, so the crystal may be unstable against one."], "on_the_method": {"known_error": "On compounds with a large volume per atom in our tests, it missed measured formation enthalpies by 0.06 eV per atom and volumes by 1.7% on average. Its competing phases and elements may have used any of our builds. Put on one zero, their energies agreed within 0.13 meV per atom in nine of ten, but about one magnetic run in fifty ended in another state."}}, "run_times": {"relaxation_and_ground_state": ["The learned potential PET-MAD, first guess at the structure, which DFT may not use (9 atoms): 18 s on 4 vCPUs (AMD EPYC).", "r²SCAN+rVV10 single point, 10 runs: from 8 s (9 atoms, 30 k-points, light settings) to 22 s (9 atoms, 48 k-points, spin-polarised) on 4 vCPUs (Intel Xeon), summing to 2.2 min.", "r²SCAN+rVV10 single point, 5 runs (spin-polarised): from 8 s (18 atoms, 16 k-points, light settings) to 20 s (18 atoms, 126 k-points) on 16 vCPUs (Intel Xeon), summing to 66 s.", "r²SCAN+rVV10 relaxation, 3 runs (9 atoms, spin-polarised): from 7 s (30 k-points, 5 steps) to 18 s (48 k-points, 6 steps) on 16 vCPUs (Intel Xeon), summing to 32 s.", "r²SCAN+rVV10 single point with band energies, 2 runs (18 atoms, 126 k-points, spin-polarised): 71 s (bands at 52 k-points) and 75 s (bands at 106 k-points) on 16 vCPUs (Intel Xeon).", "Together these used 75 vCPU-minutes."]}}